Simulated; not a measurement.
{"formula": "KSiSe3", "space_group": "P-1", "property": "effective masses", "method": {"name": "r²SCAN+rVV10 without spin–orbit coupling or phonons, as the bare bands' conductivity masses, averaged over each edge's carriers at 300 K", "program": "The DFT code and BoltzTraP2 26.3.1", "known_error": "In our tests against HSE06 with spin–orbit coupling, r²SCAN's mean masses were 8% off for the electrons of 12 semiconductors and 13% off for the holes of nine, which were mostly too light."}, "notes": ["A carrier's mass is the harmonic mean over directions.", "The distance to the next band is the least at one k-point, among the states within 0.1 eV of the edge.", "Coordinates of k are in the reciprocal axes of the conventional cell.", "The remaining notes are on the crystal's structure and ground state.", "The gap in r²SCAN+rVV10 is typically 20 to 30% too narrow, by our tests."], "structure": {"cell": {"a": 6.721, "b": 7.188, "c": 7.106, "alpha": 104.71, "beta": 101.94, "gamma": 114.8}, "sites": [["K", "2i", 0.2232, 0.3396, 0.1893], ["Si", "2i", 0.1461, 0.8871, 0.4382], ["Se", "2i", 0.1995, 0.6647, 0.6042], ["Se", "2i", 0.2515, 0.224, 0.6883], ["Se", "2i", 0.2915, 0.8952, 0.1882]], "relaxed_in": "r²SCAN+rVV10", "starting_structure": "a calculated one from the Alexandria database"}, "values": {"electron_mass_mₑ": 0.86, "electron_masses_by_direction_mₑ": {"at 20° from the normal to the bc plane": 0.41, "at 19° from [1−10]": 1.2, "at 16° from the normal to the ab plane": 4.3}, "electron_density_of_states_mass_mₑ": 2.0, "effective_density_of_conduction_states_at_300_K_per_cm3": 7e+19, "conduction_bottom_at": "near k = (0, 0.13, 0.08)", "distance_to_the_next_conduction_band_eV": 0.7, "hole_mass_mₑ": 1.2, "hole_masses_by_direction_mₑ": {"at 23° from the normal to the bc plane": 0.58, "at 20° from [10−1]": 2.1, "at 7° from [1−11]": 4.7}, "hole_density_of_states_mass_mₑ": 2.1, "effective_density_of_valence_states_at_300_K_per_cm3": 7.8e+19, "valence_top_at": "zone-boundary point k = (0.5, 0, −0.5)", "distance_to_the_next_valence_band_eV": 0.22}, "ground_state": {"method": "r²SCAN+rVV10", "program": "dft", "energy_above_hull_meV_per_atom": 31, "magnetic_order": "none"}, "run_times": {"this_property": ["r²SCAN+rVV10 single point with band energies, 5 runs (10 atoms, 36 k-points): from 13 s (bands at 269 k-points) to 21 s (bands at 287 k-points) on 16 vCPUs (Intel Xeon), summing to 88 s.", "r²SCAN+rVV10 single point with band energies (10 atoms, 36 k-points, bands at 2 k-points): 14 s on 4 vCPUs (Intel Xeon).", "BoltzTraP2, band interpolation and Boltzmann transport (10 atoms, 3 bands, 622 irreducible k-points): 8 s on 4 vCPUs (AMD EPYC).", "Together these used 25 vCPU-minutes."]}}